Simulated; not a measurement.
{"formula": "RbTl2MgF5", "space_group": "Immm", "property": "orbital make-up of the electronic states", "method": {"name": "r²SCAN, with Löwdin's projections of the states", "program": "our DFT code", "known_error": "In our tests on 61 crystals, our DFT code and VASP agreed within 0.05 eV on a centre and 1 point on a share nine times in ten, but another choice of orbitals often changes a share by 10 to 60% of itself, and typically moves a centre by 0.1 eV, or by 0.3 for an early metal's d and 0.7 for a metal's p."}, "notes": ["Our DFT code projects the states on free atoms' orbitals, made orthogonal by Löwdin's method, and our own script averages over energy, so counts and shares are approximate.", "A shell's centre is the mean energy of the middle 80% of its filled states, over all its element's atoms, and its marks are the means around their 10% and 90% points. Its count includes its share of the bonds, so a formally empty shell has one too.", "What a shell has below the lowest energy that is counted, as in the 2s bands of N, O and F, is left out, so its count can be short.", "Energies are from the valence-band top, and states are counted down to −12 eV, or −17 for Rb 4p and Tl 6s. A shell may have gaps between its marks, so its centre is a mean and needn't be a level. Weight in a distant band can pull a mark far out, and the centre too.", "The shares of the highest filled and the lowest empty state are means over any states that are degenerate with them. Those within 0.3 eV can differ, since a flatter band nearby can outweigh that state.", "The rest of the states lies in shells that aren't named, such as most elements' outer s, or in no orbital, as between the atoms. Most metals' empty p shells aren't projected on, so their neighbours' counts and shares take in part of that weight.", "These states are calculated without spin–orbit coupling, which would split Rb 4p and Tl 6p.", "The remaining notes are on the crystal's structure and ground state.", "Without spin–orbit coupling, the gap in r²SCAN of a halide of Tl or Pb is typically about 10% too narrow.", "With spin–orbit coupling a gap in r²SCAN is usually too narrow, so it needn't be nearer the real one than the gap without."], "values": {"filled_shells": {"Rb 4p": {"electrons_per_atom": 6.0, "centre_eV": -8.19, "lower_mark_eV": -8.3, "upper_mark_eV": -8.0}, "Tl 6s": {"electrons_per_atom": 1.8, "centre_eV": -2.21, "lower_mark_eV": -4.5, "upper_mark_eV": -0.1}, "Tl 6p": {"electrons_per_atom": 0.5, "centre_eV": -2.71, "lower_mark_eV": -4.9, "upper_mark_eV": -0.9}, "F 2p": {"electrons_per_atom": 5.7, "centre_eV": -2.21, "lower_mark_eV": -3.8, "upper_mark_eV": -1.1}}, "shares_within_0.3_eV_of_the_valence_band_top_percent": {"F 2p": 48, "Tl 6s": 48, "Tl 6p": 3, "the rest": 1}, "shares_within_0.3_eV_of_the_conduction_band_bottom_percent": {"Tl 6p": 79, "F 2p": 12, "Tl 6s": 1, "the rest": 8}, "shares_of_the_highest_filled_state_percent": {"Tl 6s": 59, "F 2p": 38, "Tl 6p": 2, "the rest": 1}, "shares_of_the_lowest_empty_state_percent": {"Tl 6p": 79, "F 2p": 12, "the rest": 8}}, "structure": {"cell": {"a": 3.924, "b": 6.227, "c": 13.187}, "sites": [["Rb", "2a", 0, 0, 0], ["Tl", "4j", 0.5, 0, 0.291], ["Mg", "2c", 0.5, 0.5, 0], ["F", "2d", 0.5, 0, 0.5], ["F", "8l", 0, 0.2227, 0.3911]], "relaxed_in": "r²SCAN", "starting_structure": "a calculated one from the Alexandria database"}, "ground_state": {"method": "r²SCAN", "program": "our DFT code", "energy_above_hull_meV_per_atom": 29, "magnetic_order": "none"}, "notes_on_the_results": {"notes": ["The highest energy at which Rb 4p holds most of the states is −7.91 eV, and the next band begins 3.25 eV above that."]}, "run_times": {"this_property": ["Our DFT code, r²SCAN single point with density of states (9 atoms, 7×7×7 k-mesh, 15×15×15 k-mesh for the density of states): 26 s on 16 vCPUs (Intel Xeon)."]}}